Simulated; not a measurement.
{"formula": "Be3Mn4Ge3O12Se", "space_group": "P-43n", "property": "electronic permittivity and Born charges", "method": {"name": "HSE06 perturbation theory, with the ions held, on the structure from r²SCAN+U (U = 1.7 eV on Mn), in its magnetic order and averaged over that order's domains", "program": "dft", "known_error": "In our tests of HSE06 on 15 magnetic insulators, beside four in which it gave no value or didn't finish, the electronic permittivity was typically 6% from the measured one, and no crystal's mean error was much over 10%, except in two compounds of Eu, whose values were 20 and 51% too high."}, "notes": ["The indices and the reflectance, at normal incidence, hold well below the gap and above the vibrations, and the polarisability is by Clausius and Mossotti's relation.", "Tensors have x along a and y in the plane of a and b, and a Born tensor is that of the atom at its site's listed position, with a row for each direction of the field.", "The structure's stability wasn't tested in HSE06.", "The remaining notes are on the crystal's structure and ground state.", "In our tests on oxides, the gap in r²SCAN with a U missed measured ones by 0.5 eV on average, and was about as often too wide as too narrow.", "r²SCAN+U can choose the wrong magnetic order, or give one to a crystal that really has none."], "caution": "Some of these results are doubtful; see the notes after them.", "structure": {"cell": {"a": 8.516}, "sites": [["Be", "6c", 0.25, 0.5, 0], ["Mn", "8e", 0.1738, 0.1738, 0.1738], ["Ge", "6d", 0.25, 0, 0.5], ["O", "24i", 0.0882, 0.3533, 0.6361], ["Se", "2a", 0, 0, 0]], "relaxed_in": "r²SCAN+U (U = 1.7 eV on Mn)", "starting_structure": "a calculated one from the Materials Project"}, "values": {"electronic_permittivity": 3.19, "refractive_index": 1.78, "principal_refractive_indices": [1.785, 1.785, 1.785], "birefringence": 0.0, "reflectance_below_the_gap": 0.079, "electronic_polarisability_Å3_per_formula_unit": 31.1, "electronic_permittivity_tensor": [[3.19, 0, 0], [0, 3.19, 0], [0, 0, 3.19]], "born_charges_e": [{"site": "Be", "mean": 1.97, "tensor": [[2.02, 0, 0], [0, 1.95, 0.12], [0, -0.12, 1.95]]}, {"site": "Mn", "mean": 2.14, "tensor": [[2.14, 0.02, 0.17], [0.17, 2.14, 0.02], [0.02, 0.17, 2.14]]}, {"site": "Ge", "mean": 3.23, "tensor": [[3.17, 0, 0], [0, 3.26, 0.21], [0, -0.21, 3.26]]}, {"site": "O", "mean": -1.89, "tensor": [[-2.16, 0.16, 0.02], [0.03, -1.81, -0.54], [0.02, -0.53, -1.72]]}, {"site": "Se", "mean": -1.42}]}, "ground_state": {"method": "r²SCAN+U", "program": "dft", "energy_above_hull_meV_per_atom": 0, "magnetic_order": "antiferromagnetic"}, "notes_on_the_results": {"notes": ["Those differ slightly, which adds to the error of any difference between the runs, and can by itself fail a check.", "The field's k-mesh was a little too coarse. So HSE06's response is corrected by half of the change that PBEsol+U shows from that mesh to a converged one, since HSE06's electronic permittivity changed by about that share in our tests. Uncorrected, the mean electronic permittivity is 3.15."]}, "run_times": {"this_property": ["HSE06 single point (46 atoms, 4 k-points, spin-polarised): 50 s on 16 vCPUs (Intel Xeon).", "HSE06 DFPT permittivity and Born charges with their ground state (46 atoms, 4 k-points, spin-polarised): 27 min on 32 vCPUs (Intel Xeon).", "PBEsol+U single point, 2 runs (46 atoms, spin-polarised): 21 s (3×3×3 k-mesh) and 36 s (54 k-points) on 16 vCPUs (Intel Xeon).", "PBEsol+U single point with band energies, 2 runs (46 atoms, 54 k-points, spin-polarised): 52 s (bands at 37 k-points) and 65 s (bands at 59 k-points) on 16 vCPUs.", "PBEsol+U DFPT permittivity and Born charges with their ground state (46 atoms, 4 k-points, spin-polarised): 2.4 min on 16 vCPUs (Intel Xeon).", "PBEsol+U DFPT permittivity and Born charges with their ground state (46 atoms, 32 k-points, further k-points of its own for the field's response, spin-polarised): 1.7 min on 16 vCPUs (AMD EPYC).", "Together these used 16 vCPU-hours."]}}